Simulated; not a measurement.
{"material": "Im-3m Li(110) on Pm-3m YZn(110)", "family": "joints between two conductors", "design": {"substrate": "YZn", "film": "Li", "fit": 1}, "method": "One abrupt interface between two stoichiometric slabs in vacuum, at 0 K, with the film strained to the substrate. Indices are on the axes of each space group's standard setting. Each crystal was relaxed beforehand in r²SCAN+rVV10 in VASP. The learned potential PET-MAD ranked its faces and endings, and with D3 chose the arrangement, and but for magnetic metals and some other magnets set the film's thinning and inner displacements and each slab's far face, which DFT holds as they are. r²SCAN+rVV10 in our DFT code (PAW, 480 eV, dipole correction) relaxed up to 6 Å on each side of the interface, and the same atoms of each slab alone, for up to three pairs of endings. The values are those of the pair with the highest work of separation less the cost of its two cuts, which is the potential's less what the bare slabs gain in DFT.", "check_against_measurements": {"summary": "The works were compared with published values for 30 pairs. The 6 pairs of solid elements, whose values rest on estimated surface energies, were 0.27 J/m² off (root mean square), but the 24 of a metal on a carbide, nitride or boride, mostly measured as liquid drops and then raised by 28% (the median by which the solid metals' calculated surface energies exceed their liquids' measured surface tensions), were 1.3 J/m² too high on average, and their differences hardly beat predicting none (1.15 against 1.26 J/m²). The work functions of 41 faces, nearly all of elements, were 0.31 eV off, and 0.11 eV too low on average. Works between other compounds, and the distance, are unchecked. About a fifth of the library was added after this comparison: most of its magnets, ordered alloys and semimetals, every crystal of over 24 atoms, and those with Pr, Nd or a noble gas.", "properties": {"work of separation": {"bar": "missed, with an error in a change of 1.18 J/m², against a bar of 0.45 and 1.44 for predicting no change", "least_change_taken_as_resolved": "1.45 J/m²"}, "contact potential": {"bar": "missed, with an error in a change of 0.41 eV, against a bar of 0.30 and 0.82 for predicting no change", "least_change_taken_as_resolved": "0.45 eV"}}}, "warnings": ["Nothing tests how far the two crystals would react in time, or whether this interface could be grown. Other faces, endings or oxygen contents can give very different values."], "substrate": {"formula": "YZn", "space_group": "Pm-3m", "lattice_lengths_A": [3.553, 3.553, 3.553], "face": "(110)", "cells_in_the_ending": 1, "outer_planes_before_relaxing": "YZn, YZn at 2.5 Å", "on_the_relaxed_bare_face": "each element's outermost atom lies at a depth of 0.0 Å for Y and 0.1 Å for Zn", "bare_work_function_eV": 3.71}, "film": {"formula": "Li", "space_group": "Im-3m", "lattice_lengths_A": [3.474, 3.474, 3.474], "face": "(110)", "cells_in_the_ending": 1, "outer_planes_before_relaxing": "Li, Li at 2.5 Å", "note": "The lattice lengths are the unstrained crystal's, and the bare levels the strained film's.", "bare_work_function_eV": 3.2}, "fit": "4 cells of Li(110) on 2 of YZn(110), with [1-11] along [1-11], in 35.7 Å² and 40 atoms; the film is strained by +2.3% and +2.3% in the plane and −1.8% along its normal", "values": {"work_of_separation_J_per_m2": 1.5, "shortest_distance_across_A": 2.78, "contact_potential_eV": -0.51}, "standard_errors": {}, "definitions": {"work_of_separation_J_per_m2": "The energy to part the interface into two relaxed slabs, with the film still strained.", "shortest_distance_across_A": "The shortest distance between an atom of the substrate and one of the film.", "contact_potential_eV": "The film's work function less the substrate's, on the bare faces that join."}, "search": ["the learned potential PET-MAD, with D3's dispersion, relaxed 32 placings, and has a work of separation of 1.60 J/m² for this one", "YZn ends, before relaxing and in one cell of its face, in YZn, YZn at 2.5 Å"], "other_endings": [], "bonding": "shortest distance across 2.78 Å (Li–Zn, the film's atom first); contacts within 1.17 times their covalent radii and 0.7 Å of both atoms' shortest: Li–Zn 11.2 per nm² at 2.78 Å, Li–Y 22.4 per nm² at 3.30–3.39 Å", "structure": {"cell_A": [[3.553, 5.025, 0.0], [-3.553, 5.025, 0.0], [0.0, 0.0, 35.84]], "symbols": "Y Zn Y Zn Y Zn Y Zn Y Zn Y Zn Y Zn Y Zn Y Zn Y Zn Li Li Li Li Li Li Li Li Li Li Li Li Li Li Li Li Li Li Li Li", "substrate_atoms": 20, "positions_from_the_learned_potential_A": [[-0.0, 10.04, 6.99], [-1.78, 7.53, 7.05], [0.0, 2.51, 9.49], [-1.77, 5.02, 9.44], [0.0, 0.0, 11.98], [1.78, 2.51, 11.98], [-0.01, 2.51, 14.5], [-1.77, 5.03, 14.47], [-3.55, 5.03, 16.93], [1.78, 2.52, 17.07], [-0.0, 5.02, 6.99], [1.77, 7.53, 7.05], [0.0, 7.53, 9.49], [1.78, 5.02, 9.44], [0.0, 5.02, 11.98], [-1.78, 2.51, 11.98], [-0.01, 7.54, 14.5], [1.77, 5.03, 14.46], [0.01, 5.03, 16.93], [-1.77, 2.52, 17.07], [-0.0, 2.46, 28.85], [-1.78, 7.47, 26.51], [0.0, 2.46, 24.12], [-1.78, 7.52, 21.68], [-0.0, 2.51, 19.17], [1.77, 4.97, 28.85], [0.0, 9.98, 26.51], [1.78, 4.98, 24.12], [-0.0, 10.03, 21.84], [1.77, 5.02, 19.62], [-1.78, 4.97, 28.85], [0.0, 4.96, 26.51], [-1.77, 4.98, 24.12], [-0.0, 5.01, 21.84], [-1.77, 5.02, 19.61], [-0.0, 7.49, 28.85], [1.78, 7.47, 26.51], [0.0, 7.49, 24.12], [1.78, 7.52, 21.68], [-0.0, 7.54, 19.17]], "relaxed_positions_A": [[-0.0, 10.04, 6.99], [-1.78, 7.53, 7.05], [0.0, 2.51, 9.49], [-1.77, 5.02, 9.44], [0.0, 0.0, 11.98], [1.78, 2.51, 11.98], [-0.0, 2.51, 14.49], [-1.78, 5.03, 14.44], [-3.55, 5.03, 16.9], [1.78, 2.52, 17.03], [-0.0, 5.02, 6.99], [1.77, 7.53, 7.05], [0.0, 7.53, 9.49], [1.78, 5.02, 9.44], [0.0, 5.02, 11.98], [-1.78, 2.51, 11.98], [-0.0, 7.54, 14.49], [1.77, 5.03, 14.44], [0.0, 5.03, 16.9], [-1.78, 2.52, 17.03], [-0.0, 2.47, 29.02], [-1.78, 7.48, 26.68], [-0.0, 2.47, 24.3], [-1.78, 7.52, 21.77], [-0.0, 2.51, 19.17], [1.77, 4.98, 29.02], [-0.0, 9.99, 26.68], [1.78, 4.98, 24.3], [-0.0, 10.03, 21.98], [1.78, 5.02, 19.68], [-1.78, 4.98, 29.02], [-0.0, 4.97, 26.68], [-1.78, 4.98, 24.3], [-0.0, 5.01, 21.98], [-1.78, 5.02, 19.68], [-0.0, 7.49, 29.02], [1.78, 7.48, 26.68], [-0.0, 7.49, 24.3], [1.78, 7.52, 21.77], [-0.0, 7.53, 19.17]], "largest_force_eV_per_A": 0.013}, "run_times": ["structure search with the learned potential PET-MAD and D3 (40 atoms): 64 s on 16 vCPUs (AMD EPYC).", "r²SCAN+rVV10 relaxation of a slab in our DFT code, 3 runs (20 to 40 atoms): 24 to 64 s each on 16 vCPUs (AMD EPYC).", "r²SCAN+rVV10 single point of a slab in our DFT code, 3 runs (20 to 40 atoms): 8 to 43 s each on 16 vCPUs (AMD EPYC)."]}